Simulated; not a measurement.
{"formula": "LiHgAs", "space_group": "Fddd", "property": "band gap", "method": {"name": "HSE06, without phonons or spin–orbit coupling, but for the values that name the coupling", "program": "dft", "known_error": "In our tests on 27 semiconductors to which it gave under 1 eV, HSE06 missed the measured gap by 0.2 eV on average."}, "notes": ["HSE06's band edges were sought on its k-mesh, at points where the ground state's bands lie at or near their edges, and where its own levels pointed to a narrower gap. So a place that symmetry doesn't fix is usually taken from those bands, and is only rough.", "The change that spin–orbit coupling makes to the gap is from HSE06 made self-consistent with it.", "Coordinates of k are in the reciprocal axes of the conventional cell."], "values": {"band_gap_eV": 0.71, "gap_type": "indirect", "valence_top_at": "near k = (0, 0.91, 0)", "conduction_bottom_at": "Γ", "least_direct_gap_eV": 1.16, "least_direct_gap_at": "Γ", "band_gap_with_spin_orbit_eV": 0.68, "least_direct_gap_with_spin_orbit_eV": 1.17}, "structure": {"origin_choice": 2, "cell": {"a": 9.237, "b": 9.971, "c": 12.373}, "sites": [["Li", "16g", 0.125, 0.125, 0.4863], ["Hg", "16c", 0, 0, 0], ["As", "16f", 0.125, 0.4101, 0.125]], "relaxed_in": "r²SCAN", "starting_structure": "a calculated one, made by putting other elements into a structure from the Materials Project or the Crystallography Open Database and relaxing it with the learned potential PET-OMat"}, "ground_state": {"method": "r²SCAN", "program": "dft", "energy_above_hull_meV_per_atom": 0, "band_gap_eV": 0.42, "band_gap_with_spin_orbit_eV": 0.38, "magnetic_order": "none"}, "run_times": {"this_property": ["HSE06 single point with band energies, 2 runs (12 atoms, bands at 1 k-point): 13 s (16 k-points) and 43 s (4×4×4 k-mesh) on 16 vCPUs (Intel Xeon).", "HSE06+SOC single point with band energies (12 atoms, 16 k-points, bands at 1 k-point): 95 s on 16 vCPUs (Intel Xeon).", "Together these used 40 vCPU-minutes."]}}